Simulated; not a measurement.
{"formula": "Rb3PdBr6", "space_group": "P2_1/c", "property": "magnetic ground state among collinear orders", "method": {"name": "r²SCAN+rVV10", "program": "dft", "known_error": "On insulators without a U in our tests, it told rightly whether a magnet has a net moment or is an antiferromagnet in 124 of 135, missed measured ordered moments by 0.4 μB on average, and gave an order to 9 of 22 that really have none. Its competing phases and elements may have used any of our builds. Put on one zero, their energies agreed within 0.13 meV per atom in nine of ten, but about one magnetic run in fifty ended in another state."}, "notes": ["The moments are spins alone, and a site's is that within a sphere whose radius is about 0.4 of its atom's shortest bond.", "A label such as Br2 counts that element's sites, in the structure's order.", "Without a U, the gap in r²SCAN+rVV10 of a compound with moments on an open d shell can be several times too narrow."], "caution": "Some of these results are doubtful; see the notes after them.", "values": {"magnetic_order": "antiferromagnetic", "kind_of_order_is_decided_in_this_method": true, "net_moment_μB_per_formula_unit": 0.0, "site_moments_μB": {"Pd": [0.5, -0.5], "Br2": [0.14, -0.14]}, "list_of_orders": [{"order": "the ground state's order (spins opposed in all of the Pd–Pd pairs at 7.38 Å and all at 7.89 Å)", "energy_meV_per_magnetic_atom": -1.2}, {"order": "spins opposed in all of the Pd–Pd pairs at 7.38 Å and none at 7.89 Å", "energy_meV_per_magnetic_atom": -1.1}, {"order": "spins opposed in none of the Pd–Pd pairs at 7.38 Å and half at 7.89 Å", "energy_meV_per_magnetic_atom": -1.0}, {"order": "parallel spins", "energy_meV_per_magnetic_atom": 0}]}, "structure": {"cell": {"a": 7.376, "b": 8.53, "c": 13.284, "beta": 123.56}, "sites": [["Rb", "2a", 0, 0, 0], ["Rb", "4e", 0.2169, 0.0946, 0.7589], ["Pd", "2d", 0.5, 0, 0.5], ["Br", "4e", 0.1702, 0.1456, 0.4583], ["Br", "4e", 0.2904, 0.718, 0.442], ["Br", "4e", 0.387, 0.0293, 0.2865]], "relaxed_in": "r²SCAN+rVV10", "starting_structure": "a calculated one from the Alexandria database"}, "ground_state": {"method": "r²SCAN+rVV10", "program": "dft", "energy_above_hull_meV_per_atom": 74}, "notes_on_the_results": {"notes": ["By their coarse meshes of k-points, the list's energies can be several meV off.", "Spins are opposed in all of the Pd–Pd pairs at 7.38 Å and in half at 7.90 Å. The spins form alternating (1 0 −2) layers, 6.1 Å apart. With its spins parallel, the net moment is 1.00 μB per formula unit, which counts the spin outside the spheres too. The spins lie 7.4 Å or more apart and hardly couple, so they would be paramagnetic at all but the lowest temperatures.", "This is the lowest state found from seven collinear starts. The list's distances and energies, per Pd, are from rougher runs with fewer k-points, on the structure relaxed from parallel spins. With the full k-points, and relaxed only where that promised a gain, this state lies 1.2 meV per Pd below parallel spins. Relaxing this order promised next to no gain, so its structure is the one to which the parallel start relaxed. The list leaves out further states, from +0.3 up."]}}